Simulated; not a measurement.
{"material": "amorphous HfO₂", "defect": "N in place of O", "method": "These results are calculated by density functional theory, in the hybrid HSE06 unless a key names another functional. The film is modelled by 6 periodic cells, with no surface, which were chosen from 12 for a low energy and a wide gap. First the learned potential PET-MAD-S 1.6 quenched them from the melt at about 70 K/ps, with springs to keep hot anions from pairing. r²SCAN then aged each by keeping whichever of over 100 local disturbances lowered it, and r²SCAN+rVV10 relaxed it to zero stress. Plain r²SCAN then relaxed its atoms once more. Each site is a random O atom of a cell. The film only relaxes about the defect, and isn't melted or annealed with it, so an impurity that was there during growth may be bonded otherwise. Our plane-wave PAW DFT code relaxed each charge at fixed volume and spin, first in r²SCAN (500 eV) from distorted starts and from the neighbouring charges' structures, and then in HSE06 (450 eV) from the best of those, at Γ. Spin–orbit coupling and zero-point motion are left out. Charged cells have Kumagai and Oba's correction, and vertical levels that of Gake et al., both in our own code, with the film's dielectric constants from perturbation theory in r²SCAN, at Γ in one to three of its cells.", "known_error": "In our tests, mostly on vacancies, H and main-group guests in oxides and nitrides, a site's thermodynamic level in HSE06 moved by 0.05 eV in VASP at the same structures (root mean square), by 0.2 in a cell four times as large, and by 0.2 with 60% more starts, which moved a mean of six sites by 0.1. Most hardly moved, and a few by 1 eV or more. Those starts moved HSE06's vertical levels by 0.4 eV, and formation energies in both HSE06 and r²SCAN by 0.2, apart from two sites in Si₃N₄. Where we compared them, HSE06's gaps of such cells lay from about 1.5 eV under measured ones (SiO₂ and AlN) to about 1 over (Nb₂O₅), so whether a level near an edge is in a real film's gap isn't settled.", "check_against_measurements": "In HSE06, eleven vertical levels in amorphous oxides were 0.9 eV from measured absorption, photoemission and detrapping energies (root mean square), which misses our bar of 0.6, though an absorption also has the attraction that these leave out. The error in a change was 1.2 eV, against 2.1 for predicting none. HSE06's thermodynamic levels in two silicate glasses failed against redox potentials in melts: under 80% of pairs were in order, and changes were worse than predicting none. A melt compensates each charge and these cells don't, and the errors follow the defect's charge, by about 1 eV for each unit.", "definitions": "A level is the Fermi level at which two relaxed charges are equal in energy, whatever barrier lies between them. A vertical level keeps the atoms of its first charge, and has no attraction between electron and hole. Each method's edges are its own highest filled and lowest empty levels of the same cell with nothing added. They can be tail states, and they and the film's own traps can lie on the miscoordinated atoms that a fast quench leaves. U is the level at which a charge gains an electron less that at which it loses one. It is given only at sites where every carrier is on or beside the defect, so its mean needn't be the difference of the mean levels. A carrier counts as spread if under about half of it lies in a sphere of 15 atoms' volume. So small a cell can't hold a shallow, hydrogen-like state. A state with no unpaired electron is spin-restricted. Each method has its own state of each charge, which is the lowest that it found, except that one with a spread carrier has to be 0.7 eV lower to count, and one with a carrier trapped elsewhere 0.5 eV. Charges that weren't tried can be lower, as the film itself can trap further carriers. A bond is any contact within 0.45 Å of the covalent radii's sum that no third atom bridges at over 80°. Formation energies have the Fermi level at the method's own valence edge, and exchange atoms with N₂ molecules and O₂ molecules. They leave out what the glass itself gained, where undoing the defect shows a gain. An atom's spin or share is that in its Voronoi cell.", "charges_tried": ["+1", "0", "−1"], "site": "6 of 6", "place_angstrom": [7.81, 4.04, 4.18], "bonds_of_the_O_that_was_there_in_r2scan": "Hf at 2.13, Hf at 2.13, Hf at 2.15, Hf at 2.44 Å", "the_host_cells_atoms_by_number_of_bonds_in_r2scan": {"Hf": {"5": 1, "6": 12, "7": 19, "8": 4}, "O": {"2": 3, "3": 42, "4": 25, "5": 2}}, "structure_before_relaxing_made_from_the_r2scan_host": {"lattice_angstrom": [[11.318, 0.218, -0.187], [0.216, 10.967, -0.018], [-0.187, -0.018, 10.689]], "positions_angstrom": {"Hf1": [10.1, 7.27, 6.88], "Hf2": [10.08, 7.34, -0.16], "Hf3": [4.22, 4.71, 1.27], "Hf4": [3.18, 8.56, 7.41], "Hf5": [4.3, 5.72, 5.97], "Hf6": [0.74, 1.91, 9.26], "Hf7": [3.31, 7.65, 10.53], "Hf8": [9.92, 6.94, 3.65], "Hf9": [4.31, 1.42, 3.61], "Hf10": [8.03, 4.73, 6.18], "Hf11": [7.99, 10.23, 10.1], "Hf12": [1.18, 5.61, 9.34], "Hf13": [7.8, 1.91, 4.42], "Hf14": [5.63, 3.45, 8.88], "Hf15": [8.94, 9.8, 5.06], "Hf16": [10.22, 3.78, 3.94], "Hf17": [-0.33, 9.79, 8.67], "Hf18": [8.78, 4.35, 9.51], "Hf19": [6.71, 10.39, 2.45], "Hf20": [6.57, 7.14, 8.35], "Hf21": [2.04, 3.28, 3.38], "Hf22": [1.45, 6.5, 2.17], "Hf23": [1.15, 5.49, 5.66], "Hf24": [7.9, 4.55, 2.11], "Hf25": [3.75, 8.6, 3.21], "Hf26": [6.62, 7.55, 4.53], "Hf27": [10.22, 2.08, 1.03], "Hf28": [1.9, 0.21, 1.03], "Hf29": [3.78, 1.9, 6.77], "Hf30": [4.54, -0.04, 9.56], "Hf31": [0.54, 1.5, 5.99], "Hf32": [6.94, 7.34, 1.05], "Hf33": [6.18, 10.42, 6.59], "Hf34": [1.08, 9.06, 5.13], "Hf35": [10.05, 9.96, 1.89], "Hf36": [8.76, 1.84, 7.6], "O37": [9.69, 5.17, 2.56], "O38": [3.11, 9.21, 5.15], "O39": [9.78, 5.43, 5.28], "O40": [1.72, 8.12, 3.36], "O41": [7.88, 0.41, 6.14], "O42": [3.01, 9.28, 1.21], "O43": [3.91, 9.16, 9.28], "O44": [-0.02, 0.03, 1.91], "O45": [1.46, 3.71, 9.03], "O46": [4.67, 6.93, 7.61], "O47": [5.22, 1.12, 5.49], "O48": [6.82, 5.11, 8.75], "O49": [8.09, 9.11, 1.48], "O50": [5.84, 8.35, 2.53], "O51": [0.67, 3.43, 5.29], "O52": [7.43, 2.56, 8.99], "O53": [6.85, 9.63, 4.55], "O54": [2.89, 4.73, 4.82], "O55": [10.83, 1.2, 7.48], "O56": [6.56, 8.44, 6.69], "O57": [8.64, 3.49, 0.59], "O58": [6.64, 10.46, 8.54], "O59": [4.18, 3.32, 2.84], "O60": [8.41, 6.46, 7.53], "O61": [6.31, 1.42, 3.07], "O62": [10.65, 7.96, 8.67], "O63": [4.65, 7.15, 4.48], "O64": [10.56, 7.67, 1.81], "O65": [8.84, 0.55, 0.82], "O66": [4.28, 10.51, 7.26], "O67": [8.43, 6.07, 0.42], "O68": [6.09, 5.48, 1.71], "O69": [6.28, 10.68, 0.41], "O70": [13.85, 1.58, 2.38], "O71": [8.97, 2.56, 2.78], "O72": [8.68, 7.77, 5.19], "O73": [9.27, 3.87, 7.57], "O74": [4.69, 10.48, 3.01], "O75": [0.48, 5.53, 3.71], "O76": [0.31, 5.68, 7.47], "O77": [3.1, 5.57, 10.33], "O78": [8.67, 10.98, 3.39], "O79": [-0.68, 5.29, -0.74], "O80": [1.95, 1.55, 7.47], "O81": [4.43, 3.86, 7.11], "O82": [10.03, 2.55, 9.59], "O83": [2.17, 4.61, 1.87], "O84": [4.95, 3.51, 10.67], "O85": [4.87, 1.65, 8.45], "O86": [10.4, 9.15, 3.78], "O87": [9.76, 2.22, 5.3], "O88": [2.78, 1.97, 4.98], "O89": [3.51, 6.84, 1.9], "O90": [2.57, 6.8, 6.28], "O91": [0.65, 10.94, 4.84], "O92": [10.21, 9.42, -0.15], "O93": [1.0, 6.91, 0.3], "O94": [5.38, 7.29, 10.3], "O95": [8.98, 0.03, 8.69], "O96": [7.32, 2.83, 6.29], "O97": [11.37, 7.46, 5.24], "O98": [12.01, 2.19, 11.05], "O99": [2.2, 7.41, 8.86], "O100": [10.13, 9.39, 6.61], "O101": [0.15, 2.76, 2.81], "O102": [7.8, 8.15, 9.74], "O103": [3.03, 0.9, 10.38], "O104": [7.86, 6.76, 3.06], "O105": [1.33, 9.34, 7.2], "O106": [0.72, -0.22, 9.83], "O107": [6.39, 5.84, 5.77], "N108": [7.81, 4.04, 4.18]}}, "gap_in_hse06_ev": 5.61, "gap_in_r2scan_ev": 4.49, "levels": [{"charges": "+1/0", "above_valence_edge_in_hse06_ev": 2.67, "below_conduction_edge_in_hse06_ev": 2.94, "above_valence_edge_in_r2scan_ev": 1.73}, {"charges": "0/−1", "above_valence_edge_in_hse06_ev": 1.85, "below_conduction_edge_in_hse06_ev": 3.76, "above_valence_edge_in_r2scan_ev": 1.17}, {"charges": "+1/−1", "above_valence_edge_in_hse06_ev": 2.26, "below_conduction_edge_in_hse06_ev": 3.35, "above_valence_edge_in_r2scan_ev": 1.45}], "vertical_levels": [{"from_charge": "0", "to_charge": "+1", "above_valence_edge_in_hse06_ev": -0.09, "below_conduction_edge_in_hse06_ev": 5.7, "notes_on_hse06": ["Here it lies within the valence band."]}, {"from_charge": "0", "to_charge": "−1", "above_valence_edge_in_hse06_ev": 3.38, "below_conduction_edge_in_hse06_ev": 2.23}, {"from_charge": "−1", "to_charge": "0", "above_valence_edge_in_hse06_ev": 0.61, "below_conduction_edge_in_hse06_ev": 5.0}], "u_by_charge_in_hse06_ev": {"0": -0.82}, "states_in_hse06": [{"charge": "+1", "unpaired_electrons": 0, "carriers": "on or beside the defect", "lowest_of_the_charges_tried_at_fermi_levels": "below 2.26 eV", "formation_energy_in_hse06_ev": 2.42, "formation_energy_in_r2scan_ev": 3.26, "correction_included_in_hse06_ev": 0.05, "bonds_of_the_added_N": "O at 1.51, Hf at 2.15, Hf at 2.17, Hf at 2.37, Hf at 2.45 Å", "new_bonds_between_anions": ["O71–N108 at 1.51 Å"], "unpaired_electrons_tried_in_either_method": [0, 2], "starts": {"HSE06": 1, "r²SCAN": 11}, "largest_force_ev_per_angstrom": 0.039, "relaxed_positions_of_atoms_that_moved_over_0.15_angstrom": {"Hf6": [0.9, 1.87, 9.27], "Hf10": [8.05, 4.75, 6.37], "Hf13": [7.44, 1.81, 4.71], "Hf16": [10.12, 3.78, 4.1], "Hf18": [8.83, 4.28, 9.63], "Hf27": [10.38, 2.03, 0.95], "O47": [5.38, 1.2, 5.45], "O48": [6.91, 5.08, 8.62], "O52": [7.52, 2.56, 9.15], "O57": [8.86, 3.47, 0.77], "O71": [8.44, 2.87, 3.18], "O87": [9.68, 2.22, 5.44], "O96": [7.26, 2.87, 6.55], "O101": [-0.06, 2.68, 2.87], "O107": [6.42, 5.76, 5.65], "N108": [7.75, 3.85, 4.11]}}, {"charge": "0", "unpaired_electrons": 1, "carriers": "on or beside the defect", "formation_energy_in_hse06_ev": 5.1, "formation_energy_in_r2scan_ev": 4.99, "bonds_of_the_added_N": "Hf at 2.13, Hf at 2.13, Hf at 2.24, Hf at 2.47 Å", "atoms_with_most_spin": [{"atom": "N108", "spin": 0.67}, {"atom": "O71", "spin": 0.23, "from_the_added_atom_angstrom": 2.2, "bonds": "Hf at 2.07, Hf at 2.12, Hf at 2.33, Hf at 2.40 Å"}], "unpaired_electrons_tried_in_either_method": [1], "starts": {"HSE06": 1, "r²SCAN": 11}, "largest_force_ev_per_angstrom": 0.019, "relaxed_positions_of_atoms_that_moved_over_0.15_angstrom": {"Hf13": [7.68, 1.89, 4.51], "O71": [8.85, 2.62, 2.89]}}, {"charge": "−1", "unpaired_electrons": 0, "lowest_of_the_charges_tried_at_fermi_levels": "above 2.26 eV", "formation_energy_in_hse06_ev": 6.95, "formation_energy_in_r2scan_ev": 6.16, "correction_included_in_hse06_ev": 0.09, "bonds_of_the_added_N": "Hf at 2.08, Hf at 2.08, Hf at 2.09, Hf at 2.34 Å", "unpaired_electrons_tried_in_either_method": [0], "starts": {"HSE06": 1, "r²SCAN": 8}, "largest_force_ev_per_angstrom": 0.023}]}